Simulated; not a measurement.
{"formula": "V2WRu", "space_group": "Fm-3m", "property": "orbital make-up of the electronic states", "method": {"name": "r²SCAN, with Löwdin's projections of the states", "program": "our DFT code", "known_error": "In our tests on 61 crystals, our DFT code and VASP agreed within 0.05 eV on a centre and 1 point on a share nine times in ten, but another choice of orbitals often changes a share by 10 to 60% of itself, and typically moves a centre by 0.1 eV, or by 0.3 for an early metal's d and 0.7 for a metal's p."}, "notes": ["Our DFT code projects the states on free atoms' orbitals, made orthogonal by Löwdin's method, and our own script averages over energy, so counts and shares are approximate.", "A shell's centre is the mean energy of the middle 80% of its filled states, over all its element's atoms, and its marks are the means around their 10% and 90% points. Its count includes its share of the bonds, so a formally empty shell has one too.", "Energies are from the Fermi level, and states are counted down to −12 eV, or −17 for V 3d and W 5d. A shell may have gaps between its marks, so its centre is a mean and needn't be a level. Weight in a distant band can pull a mark far out, and the centre too.", "Densities of states are of both spins, and are converged to about 5%, except beside narrow peaks and in dips. Those at the Fermi level are averaged over about 0.1 eV, so beside a steep edge they take in its tail.", "The rest of the states lies in shells that aren't named, such as most elements' outer s, or in no orbital, as between the atoms. Most metals' empty p shells aren't projected on, so their neighbours' counts and shares take in part of that weight.", "These states are calculated without spin–orbit coupling, which would split W 5d."], "values": {"filled_shells": {"V 3d": {"electrons_per_atom": 3.8, "centre_eV": -2.47, "lower_mark_eV": -4.6, "upper_mark_eV": -1.0}, "W 5d": {"electrons_per_atom": 5.1, "centre_eV": -2.65, "lower_mark_eV": -4.8, "upper_mark_eV": -1.0}, "Ru 4d": {"electrons_per_atom": 7.2, "centre_eV": -3.45, "lower_mark_eV": -4.9, "upper_mark_eV": -1.4}}, "states_at_the_fermi_level_per_eV_per_atom": 0.34, "mean_states_per_eV_per_atom_in_ranges_from_the_fermi_level": {"−1.5 to 0 eV": 0.74, "−0.3 to 0 eV": 0.32, "0 to 0.3 eV": 0.79, "0 to 1.5 eV": 1.36}, "shares_at_the_fermi_level_percent": {"V 3d": 52, "W 5d": 16, "Ru 4d": 12, "the rest": 20}, "states_at_the_fermi_level_per_eV_per_atom_of_its_element": {"V 3d": 0.35, "W 5d": 0.22, "Ru 4d": 0.16}}, "structure": {"cell": {"a": 6.051}, "sites": [["V", "8c", 0.25, 0.25, 0.25], ["W", "4a", 0, 0, 0], ["Ru", "4b", 0.5, 0.5, 0.5]], "relaxed_in": "r²SCAN", "starting_structure": "a calculated one from the Alexandria database"}, "ground_state": {"method": "r²SCAN", "program": "our DFT code", "energy_above_hull_meV_per_atom": 39, "magnetic_order": "none"}, "notes_on_the_results": {"notes": ["Within 1.5 eV of the Fermi level the density of states, per eV and atom and averaged over about 0.1 eV, is highest (2.36) at +0.95 eV. It stays above half of that from +0.48 to +1.18 eV. Within 1.5 eV of the Fermi level it is lowest (0.25) at −0.10 eV."]}, "run_times": {"this_property": ["Our DFT code, r²SCAN single point with density of states (4 atoms, 10×10×10 k-mesh, 19×19×19 k-mesh for the density of states): 11 s on 4 vCPUs (AMD EPYC)."]}}